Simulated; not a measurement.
{"formula": "CsKSiTeSe2", "space_group": "P-1", "property": "orbital make-up of the electronic states", "method": {"name": "r²SCAN+rVV10, with Löwdin's projections of the states", "program": "our DFT code", "known_error": "In our tests on 61 crystals, our DFT code and VASP agreed within 0.05 eV on a centre and 1 point on a share nine times in ten, but another choice of orbitals often changes a share by 10 to 60% of itself, and typically moves a centre by 0.1 eV, or by 0.3 for an early metal's d and 0.7 for a metal's p."}, "notes": ["Our DFT code projects the states on free atoms' orbitals, made orthogonal by Löwdin's method, and our own script averages over energy, so counts and shares are approximate.", "A shell's centre is the mean energy of the middle 80% of its filled states, over all its element's atoms, and its marks are the means around their 10% and 90% points. Its count includes its share of the bonds, so a formally empty shell has one too.", "Energies are from the valence-band top, and states are counted down to −17 eV. A shell may have gaps between its marks, so its centre is a mean and needn't be a level. Weight in a distant band can pull a mark far out, and the centre too.", "The shares of the highest filled and the lowest empty state are means over any states that are degenerate with them. Those within 0.3 eV can differ, since a flatter band nearby can outweigh that state.", "The empty d shell of Cs isn't projected on, so the other atoms' shares take in part of that weight.", "These states are calculated without spin–orbit coupling, which would split Cs 5p, Se 4p and Te 5p.", "The remaining notes are on the crystal's structure and ground state.", "The gap in r²SCAN+rVV10 is typically 20 to 30% too narrow, by our tests."], "caution": "Some of these results are doubtful; see the notes after them.", "values": {"filled_shells": {"Cs 5p": {"electrons_per_atom": 6.0, "centre_eV": -7.97, "lower_mark_eV": -8.1, "upper_mark_eV": -7.8}, "K 3p": {"electrons_per_atom": 6.0, "centre_eV": -13.47, "lower_mark_eV": -13.6, "upper_mark_eV": -13.2}, "Si 3p": {"electrons_per_atom": 2.4, "centre_eV": null, "lower_mark_eV": null, "upper_mark_eV": -2.4}, "Te 5s": {"electrons_per_atom": 1.8, "centre_eV": -10.4, "lower_mark_eV": -11.9, "upper_mark_eV": -5.3}, "Te 5p": {"electrons_per_atom": 4.5, "centre_eV": -1.89, "lower_mark_eV": -5.0, "upper_mark_eV": -0.3}, "Se 4p": {"electrons_per_atom": 4.9, "centre_eV": -1.45, "lower_mark_eV": -4.2, "upper_mark_eV": -0.4}}, "shares_within_0.3_eV_of_the_valence_band_top_percent": {"Se 4p": 56, "Te 5p": 41, "the rest": 2}, "shares_within_0.3_eV_of_the_conduction_band_bottom_percent": {"Te 5p": 30, "Si 3p": 17, "Se 4p": 10, "the rest": 42}, "shares_of_the_highest_filled_state_percent": {"Te 5p": 62, "Se 4p": 33, "Si 3p": 1, "Te 5s": 1, "the rest": 4}, "shares_of_the_lowest_empty_state_percent": {"Te 5p": 30, "Si 3p": 18, "Se 4p": 7, "the rest": 46}}, "structure": {"cell": {"a": 7.475, "b": 7.784, "c": 8.949, "alpha": 73.59, "beta": 68.03, "gamma": 63.2}, "sites": [["Cs", "2i", 0.1863, 0.4488, 0.1851], ["K", "2i", 0.438, 0.7951, 0.3742], ["Si", "2i", 0.1374, 0.9345, 0.7995], ["Te", "2i", 0.2419, 0.9992, 0.0191], ["Se", "2i", 0.1447, 0.1582, 0.5822], ["Se", "2i", 0.3085, 0.6258, 0.7571]], "relaxed_in": "r²SCAN+rVV10", "starting_structure": "a calculated one from the Open Quantum Materials Database"}, "ground_state": {"method": "r²SCAN+rVV10", "program": "our DFT code", "energy_above_hull_meV_per_atom": 21, "magnetic_order": "none"}, "notes_on_the_results": {"notes": ["Part of Si 3p lies far down, among the s bands, which pull its lower mark down to −11.8 eV, and can pull its centre too, which comes out at −5.09 eV, so neither is given as a value.", "The highest energy at which Cs 5p holds most of the states is −7.84 eV, and the next band begins 0.95 eV above that. The highest energy at which K 3p holds most of the states is −13.39 eV, and the next band begins 0.30 eV above that.", "The rest of the states lies in shells that aren't named, such as most elements' outer s, or in no orbital, as between the atoms. At the conduction-band bottom it is so large that the named shells are a poor description. Most metals' empty p shells aren't projected on, so their neighbours' counts and shares take in part of that weight."]}, "run_times": {"this_property": ["Our DFT code, r²SCAN+rVV10 single point with density of states (12 atoms, 48 k-points, 504-point k-mesh for the density of states): 85 s on 16 vCPUs (Intel Xeon)."]}}